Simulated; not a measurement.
{"formula": "La3BiN", "space_group": "Pm-3m", "property": "plasma frequency and Fermi velocity", "method": {"name": "r²SCAN+rVV10", "program": "The DFT code and BoltzTraP2 26.3.1", "known_error": "In our tests on 28 metals, its plasma frequencies missed the measured ones by 13% in the median and were mostly too high, most of all in the magnets Fe and FeSn, at 1.7 and 2.6 times the measured."}, "notes": ["BoltzTraP2 interpolated the bands from 70 irreducible k-points. The sums over the Fermi surface are at 300 K, without spin–orbit coupling. The plasma frequency is Drude's, unscreened. All electrons are taken to have one mean free path λ, which isn't calculated. Correlations that make electrons heavier are left out."], "values": {"plasma_frequency_eV": 4.83, "rms_fermi_velocity_1e5_m_per_s": 5.42, "resistivity_times_mean_free_path_1e-16_ohm_m2": 12.0}, "structure": {"cell": {"a": 5.092}, "sites": [["La", "3c", 0, 0.5, 0.5], ["Bi", "1a", 0, 0, 0], ["N", "1b", 0.5, 0.5, 0.5]], "relaxed_in": "r²SCAN+rVV10", "starting_structure": "a calculated one, made by putting other elements into a structure from the Materials Project or the Crystallography Open Database and relaxing it with the learned potential PET-OMat"}, "ground_state": {"method": "r²SCAN+rVV10", "program": "dft", "energy_above_hull_meV_per_atom": 36, "magnetic_order": "none"}, "notes_on_the_results": {"notes": ["On their own k-mesh, these sums have 0.80 states per eV and atom at the Fermi level.", "The remaining notes are on the crystal's structure and ground state.", "Another structure of this formula, one from OQMD in space group P6_3/mmc, lies 17 meV per atom below the crystal."]}, "run_times": {"this_property": ["r²SCAN+rVV10 single point with band energies, 2 runs (5 atoms, 500 k-points): 7 s (bands at 70 k-points) and 11 s (bands at 35 k-points) on 4 vCPUs.", "r²SCAN+rVV10 single point with band energies (5 atoms, 500 k-points, bands at 320 k-points): 10 s on 16 vCPUs (Intel Xeon).", "BoltzTraP2, band interpolation and Boltzmann transport, 2 runs (5 atoms, 5 bands): 6 s (35 irreducible k-points) and 7 s (70 irreducible k-points) on 4 vCPUs (Intel Xeon).", "Together these used 4.7 vCPU-minutes."]}}